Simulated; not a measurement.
{"formula": "LiInZrBr6", "space_group": "P-31c", "property": "relaxed structure and formation energy", "method": {"name": "r²SCAN+rVV10", "program": "dft"}, "notes": ["A learned potential took the relaxation's first steps, and DFT finished it. No distortion of lower symmetry was looked for, except any that an order of spins or orbitals brings, so the crystal may be unstable against one.", "The hull is built from a list of measured and predicted phases of these elements, in the same method. Most of those were relaxed by a learned potential and then loosely by DFT, which in a few left the potential's cell as it was.", "In our tests the cohesive energies of 22 transition metals missed by 0.4 eV per atom on average, and a compound carries its elements' errors in proportion.", "Our list of phases has no other structure of this formula, so none was compared.", "The gap of a halide in r²SCAN+rVV10 is typically 25 to 35% too narrow, by our tests."], "values": {"formation_energy_eV_per_atom": -1.423, "energy_above_hull_meV_per_atom": 36, "cohesive_energy_eV_per_atom": 3.55, "band_gap_eV": 1.57, "gap_is_direct": false, "least_direct_gap_eV": 1.77, "density_g_per_cm3": 4.06, "volume_Å3_per_atom": 31.47, "magnetic_order": "none", "dimensions_of_bonding": 3, "is_polar": false, "nearest_neighbours_Å": {"Zr–Br": 2.64, "Li–Br": 2.71, "In–Br": 3.19}, "neighbours": {"Li": "6 Br at 2.71 Å [LiBr₆ octahedron, angles 82 to 98°]", "In": "6 Br at 3.19 Å [InBr₆ octahedron]", "Zr": "6 Br at 2.64 Å [ZrBr₆ octahedron, angles 84 to 98°]", "Br": "1 Zr at 2.64 Å, 1 Li at 2.71 Å and 1 In at 3.19 Å"}, "lowest_mixture_of_other_formulas": [{"formula": "Li2ZrBr6", "space_group": "P-31c", "share_of_atoms": 0.5, "formation_energy_eV_per_atom": -1.675, "structure_is_by_analogy": true}, {"formula": "In2ZrBr6", "space_group": "P2_1/c", "share_of_atoms": 0.5, "formation_energy_eV_per_atom": -1.244, "structure_is_from": "OQMD"}], "energy_above_that_mixture_meV_per_atom": 36}, "structure": {"cell": {"a": 6.94, "c": 13.577}, "sites": [["Li", "2c", "1/3", "2/3", 0.25], ["In", "2b", 0, 0, 0], ["Zr", "2d", "2/3", "1/3", 0.25], ["Br", "12i", 0.0082, 0.3777, 0.6368]], "relaxed_in": "r²SCAN+rVV10", "before_relaxation": {"source": "a calculated one from the Alexandria database", "space_group": "P-31c", "cell": {"a": 7.061, "c": 14.219}, "sites": [["Li", "2c", "1/3", "2/3", 0.25], ["In", "2b", 0, 0, 0], ["Zr", "2d", "2/3", "1/3", 0.25], ["Br", "12i", 0.0113, 0.3773, 0.6417]]}}, "notes_on_the_results": {"notes": ["Through its 6 Br, Li shares edges with 3 Zr, and corners with 6 In. Through its 6 Br, In shares corners with 6 Li and 6 Zr. Through its 6 Br, Zr shares edges with 3 Li, and corners with 6 In.", "The formation energy is relative to bcc Li, fcc In, ω-Zr (lower in r²SCAN+rVV10 than its usual form) and solid Br₂.", "No moments survive from a start with parallel spins.", "The band gap is indirect, from Γ to M. The least direct gap lies at Γ."], "on_the_method": {"known_error": "On compounds with a large volume per atom in our tests, it missed measured formation enthalpies by 0.06 eV per atom and volumes by 1.7% on average. Its competing phases and elements may have used any of our builds. Put on one zero, their energies agreed within 0.13 meV per atom in nine of ten, but about one magnetic run in fifty ended in another state."}}, "run_times": {"relaxation_and_ground_state": ["The learned potential PET-MAD, first guess at the structure, which DFT may not use (18 atoms): 9 s on 4 vCPUs (AMD EPYC).", "r²SCAN+rVV10 single point (18 atoms, 32 k-points, spin-polarised): 7 s on 16 vCPUs (AMD EPYC).", "r²SCAN+rVV10 relaxation, 2 runs (18 atoms): 11 s (32 k-points, 7 steps) and 11 s (75 k-points, 2 steps) on 16 vCPUs.", "r²SCAN+rVV10 single point with band energies, 2 runs (18 atoms, 32 k-points): 7 s (bands at 29 k-points) and 9 s (bands at 9 k-points) on 16 vCPUs.", "Together these used 13 vCPU-minutes."]}}